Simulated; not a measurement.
{"fragment": "Ir(CO)2", "formula": "IrC2O2", "face": "IrAl(110)", "about": "Part of a network of reactions for the thermal atomic layer deposition of IrAl on itself. The slab was cut from the crystal at rev-vdW-DF2's lattice (a = 3.006 Å), and is 6.5 Å thick, with its lowest 50% of atoms held and Al and Ir outermost. In rev-vdW-DF2 it had the lowest surface energy, by only 1 to 3%, of 8 endings of 5 low-index faces that aren't polar, each in its smallest cell, at chemical potentials midway between those of the film's equilibria with its two neighbouring solids. In rev-vdW-DF2's tests of this slab with Cl, CO and an adatom, a finer k-mesh than the energies' moved an energy of adsorption by up to 0.04 eV (2.2%), a wider cell (where the site was the same) by 0.02 eV (1.0%), and more held layers by 0.08 eV (4.1%), where the percentages are of those energies' mean size.", "method": "Plane-wave PAW DFT. rev-vdW-DF2 made the structures and vibrations, from starts that learned potentials proposed, and r²SCAN+rVV10, optB88-vdW and RPBE are single points on those structures. optB88-vdW is close kin to rev-vdW-DF2, so their agreement shows little, and RPBE has no dispersion, so it binds large fragments too weakly. A star marks what is adsorbed. Each fragment is alone in its cell on a clean face, where a film that grows is crowded and rough. Energies are electronic, with no zero-point energy unless they say so. The slab is Al32Ir32, with its lowest 32 atoms held, in a cell of 1.02 nm² by 25 Å, with a dipole correction. Its k-mesh is 2×2 shifted for structures and 3×3 for energies, which are extrapolated from a Gaussian smearing of 0.2 eV. Each energy had a search for lower electronic states. rev-vdW-DF2's also tested for a magnet, and the other methods have spin only where it found one. Free molecules and solids were relaxed in rev-vdW-DF2 too, in cells and meshes of their own, and each method has one cutoff for them and the slab. Atoms count as bonded within 1.22 times the sum of their covalent radii plus 0.1 Å, and hollows of different stacking aren't told apart. Wavenumbers are with the slab held still, so by the reduced mass the stretch of a bond to one of its atoms is too low, by up to about half where that atom is much the lighter.", "search": "The learned potential PET-MAD relaxed 112 starts, which were made by docking it at random sites. It then tried 96 changes to the lowest. Another learned potential relaxed 144 more starts. DFT relaxed 5 of the proposed structures.", "known_errors": ["Against 9 binding energies of H, O and small molecules on Ru, Rh and Ir, derived from measurements, the mean absolute error was 0.33 eV (29% of the mean size) in rev-vdW-DF2, 0.49 (43%) in r²SCAN+rVV10, 0.33 (29%) in optB88-vdW and 0.29 (25%) in RPBE. In rev-vdW-DF2, all of them were too strong. RPBE's error is mostly that of NH₃ and two alkanes, which it binds too weakly or not at all. In rev-vdW-DF2, 7 differences between them of over 0.2 eV (0.61 on average) were 25% off, and 100% had the right sign. So rev-vdW-DF2 missed our pass mark (0.2 eV and 25%, with differences under 50% off and 85% right in sign). Trends between faces are barely tested. No measured case had a halogen, a precursor or a large ligand, or was on Mo or a compound.", "In all 26 whole reactions that were checked against tabulated enthalpies (of metal halides, carbonyls and RuO₄), all four methods put the way from the gaseous precursor to the film too far uphill, by a mean 1.6 to 1.9 eV a molecule (47% to 57% of the mean size). Their spread doesn't show this error, and how it's shared among the steps is unknown.", "A random 75 early fragments were searched again, about three times as hard and from another seed. In rev-vdW-DF2 that found a state over 0.1 eV lower (3% of a mean formation energy) in 6 of them, by at most 0.8 eV. The larger ones among them had had about 50 to 65 starts on PET-MAD, where later ones have 112."], "first_starts_that_became_something_else_on_PET-MAD": {"Ir(CO)* + CO*": 3}, "formation_energy_eV": {"reaction": "Ir(solid) + 2 CH4(g) + 2 H2O(g) → Ir(CO)2* + 6 H2(g)", "rev-vdW-DF2": 2.64, "r²SCAN+rVV10": 2.99, "optB88-vdW": 2.37, "RPBE": 3.03, "range": "0.66 eV, 24% of their mean size (0.62 eV without RPBE)", "signs": "agree"}, "in_rev-vdW-DF2": {"bonded": "Ir to 2 Al and 2 Ir", "bonds_to_the_slab_Å": {"Ir1–Al(s)": [2.44, 2.44], "Ir1–Ir(s)": [2.81, 2.81]}, "own_bonds_Å": {"Ir1–C2": 1.89, "C2–O3": 1.16, "Ir1–C4": 1.89, "C4–O5": 1.16}, "bader_charge_e": -0.88, "bader_charges_e": {"Ir1": -0.54, "C2": 0.93, "O3": -1.1, "C4": 0.93, "O5": -1.1}, "work_function_eV": {"clean": 5.22, "with_it": 5.53}, "d_band_centre_of_the_bonded_atoms_when_clean_eV": -1.69, "largest_move_of_a_slab_atom_Å": 0.21, "wavenumbers_cm-1": "36 47 48 77 85 117 127 382 414 433 469 473 488 1967 2008", "poses_and_their_eV_above_it_on_the_structures_mesh": [["Ir to 2 Al and 2 Ir", 0.0], ["Ir to 2 Al and 2 Ir; C to 1 Ir", 0.11], ["Ir to 1 Al and 2 Ir", 0.28]], "structure_Å": "Ir1 0.00 0.00 1.68; C2 1.24 -0.88 2.80; O3 1.98 -1.41 3.52; C4 -1.25 0.88 2.80; O5 -1.98 1.40 3.52; Al(s) -0.98 -1.39 -0.06; Al(s) 0.98 1.39 -0.06; Ir(s) -1.72 1.21 -0.18; Ir(s) 1.72 -1.21 -0.18"}, "run_times": ["a search for a fragment's poses with the learned potential PET-MAD (69 atoms): 524 s on 16 vCPUs (Intel Xeon).", "relaxations with a learned potential, and not DFT (69 atoms): 34 s on one shared H100.", "rev-vdW-DF2 relaxation of a slab, 6 runs (64 to 69 atoms): 18 to 343 s each on 16 vCPUs (AMD EPYC, Intel Xeon).", "rev-vdW-DF2 single point on a slab, with a search for lower electronic states, 3 runs (64 to 69 atoms): 13 to 558 s each on 16 vCPUs (AMD EPYC, Intel Xeon).", "r²SCAN+rVV10 single point on a slab, with a search for lower electronic states, 2 runs (64 to 69 atoms): 79 to 103 s each on 16 vCPUs (AMD EPYC).", "optB88-vdW single point on a slab, with a search for lower electronic states, 2 runs (64 to 69 atoms): 30 to 39 s each on 16 vCPUs (AMD EPYC).", "RPBE single point on a slab, with a search for lower electronic states, 2 runs (64 to 69 atoms): 19 to 27 s each on 16 vCPUs (AMD EPYC).", "rev-vdW-DF2 force constants of an adsorbate by finite differences in the DFT code (69 atoms): 442 s on 16 vCPUs (AMD EPYC)."]}